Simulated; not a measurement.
{"material": "amorphous SiO₂/largely crystalline HfO₂ with an oxide layer of 75% Y and 25% Ta", "family": "dipole layers between amorphous silica and largely crystalline hafnia", "design": {"dopant": "Y", "codopant": "Ta", "share": 25}, "added_cations_1e14_per_cm2": {"Ta": 1.81, "Y": 5.44}, "method": "Learned potentials made this structure. NEP89 quenched the two films, and PET-MAD relaxed them, and then, with every mass set to 25 u, melted the middle of the stack at 5000 K, held it at 3200 K for 4.5 ps, cooled it to 1400 K in 9 ps and then to 100 K, and relaxed it. r²SCAN at 500 eV (PAW, Γ point, dipole correction) then relaxed it for up to 12 steps, towards 0.12 eV/Å. Atoms tagged 0 stayed where the potentials put them, and those tagged 2 moved as one body. The undoped stacks' and crystalline oxides' values were calculated beforehand in the DFT code, with the same PAW files. A threshold shift is the vacuum step of a blank, which is the same stack with a layer of HfO₂, less this stack's.", "check_against_measurements": "This method missed its check: for six elements, differences between mean shifts were 0.32 V off, where 0.25 was allowed and predicting no change gives 0.44. That supports a large change's direction, and not its size. The other quantities are unchecked. Measured with Y alone, in other stacks: −0.14 V for 0.1 nm of its oxide, and −0.22 V for 0.7 nm (Zheng et al., IEEE Transactions on Electron Devices, 2022).", "limits": "There is no silicon channel, gate metal or fixed charge, and the layer was put at the interface by hand. The potentials have no explicit long-range electrostatics. PET-MAD's energies favour large dipoles more than r²SCAN's do, so it probably exaggerates differences between layers. The slab's free faces can set its gap. The melt's height is fixed by an assumed volume for each oxide, which the added thickness mostly repeats.", "note": "This is one small glass. Its step scatters from glass to glass by 0.6 to 1.2 V, depending on the layer, so only the mean of many is a prediction. A state's shares are as the DFT code divides it among the atoms, and another division would give other shares.", "zero_of_the_shifts": "The blank only adds HfO₂ to HfO₂, which should shift nothing, yet its vacuum step lies 0.26 ± 0.05 V from that of the stack with no layer, for an unknown cause. So the zero of these shifts is unsure by about that much, and those from the blank were mostly more negative than the measured ones. This layer's mean shift is negative from the blank and positive from the stack with no layer, so the calculation doesn't show which way it moves a threshold.", "threshold_shift_of_all_cells_V": {"mean": -0.205, "standard_error": 0.072, "cells": 128, "mean_from_the_stack_with_no_layer": 0.06}, "r2SCAN": {"vacuum_step_hafnia_less_silica_eV": -0.387, "slab_gap_eV": 3.526, "highest_filled_state_shares": {"Si": 0.0, "O": 0.95, "Hf": 0.05, "Y": 0.0, "Ta": 0.0}, "lowest_empty_state_shares": {"Si": 0.03, "O": 0.34, "Hf": 0.0, "Y": 0.01, "Ta": 0.62}, "threshold_shift_V": -1.017, "largest_force_left_eV_per_angstrom": 0.09, "dopants": {"Ta": {"effective_coordination_number": 4.56, "oxygen_bond_angstrom": 1.916, "share_of_its_oxygens_on_Si": 0.4, "share_of_its_oxygens_on_Hf": 0.4}, "Y": {"effective_coordination_number": 5.14, "oxygen_bond_angstrom": 2.257, "share_of_its_oxygens_on_Si": 0.19, "share_of_its_oxygens_on_Hf": 0.77}}, "Si_O_Si_bridges": 44, "oxygens_on_one_Si": 8, "O_O_bonds": 0}, "structure_from_the_learned_potentials": {"cell_angstrom": [10.5, 10.5, 29.0], "elements": "Si O Si O O Si Si O Si O O O O Si O Si O O O O Si O Si O O Si Si Si O O O O Si O O Si O O O Si O O O Si O Si O O O O O O O Si Si O O O O O O O Si Si Si O Si O O Si O O O Hf O O O Hf Hf O Hf O O O O O O O O O O Hf O O O Hf O O O Hf O O O O O Hf O O O Hf O Hf O Hf Hf O Hf O O O O O Hf Hf O Hf Hf O O O Hf O Hf Hf O O Hf O O O Hf O Hf Hf O Y O O O Y O O O O O Ta Y O O Y O Y Ta O Y O", "tags": "0000110001101111111110100001111010101101010011010100110011100000000011001221112122121221222111111121221122212212212212111222111122122112212221111111111111111111111111", "positions_angstrom": [[4.75, 7.036, 8.462], [2.42, 5.132, 5.716], [0.911, 1.338, 5.981], [9.968, 1.146, 5.212], [8.204, 1.102, 11.831], [7.141, 5.476, 9.111], [4.015, 5.354, 6.094], [6.361, 6.863, 8.672], [9.177, 10.267, 5.645], [10.027, 7.51, 9.344], [5.461, 1.933, 11.142], [8.077, 5.046, 7.815], [9.18, 4.088, 16.962], [4.128, 1.104, 10.624], [6.199, 4.336, 9.875], [9.242, 8.558, 12.136], [2.626, 4.496, 10.262], [8.351, 8.297, 13.453], [4.4, 0.996, 9.038], [1.868, 8.758, 9.658], [1.581, 4.883, 9.124], [4.184, 5.686, 7.703], [3.165, 8.573, 10.706], [8.884, 2.545, 7.927], [4.571, 6.675, 5.306], [6.017, 2.934, 6.069], [1.333, 4.062, 6.31], [8.273, 0.276, 10.447], [2.884, 8.046, 12.185], [9.791, 6.987, 11.845], [3.866, 10.067, 11.062], [9.097, 10.41, 7.285], [0.743, 2.976, 13.527], [2.568, 8.235, 5.325], [0.008, 9.505, 12.483], [8.727, 3.839, 6.954], [9.372, 0.671, 14.216], [7.063, 0.765, 9.504], [7.56, 3.459, 5.864], [9.699, 6.282, 10.338], [10.188, 4.301, 6.317], [2.928, 2.065, 11.131], [1.618, 2.688, 5.475], [0.97, 7.788, 8.678], [1.789, 6.389, 8.615], [0.316, 0.229, 13.522], [4.386, 8.223, 7.402], [0.61, 1.601, 12.671], [6.209, 0.022, 7.321], [9.653, 0.707, 9.707], [0.701, 8.116, 7.143], [10.209, 9.089, 5.125], [0.122, 4.992, 9.936], [2.96, 3.641, 11.577], [6.171, 10.5, 5.691], [0.667, 1.459, 7.581], [8.162, 5.858, 10.303], [4.476, 4.114, 11.969], [4.169, 7.548, 9.891], [5.818, 1.536, 5.23], [7.659, 10.104, 5.115], [1.819, 3.884, 7.832], [4.148, 8.184, 5.779], [5.887, 1.155, 8.431], [1.2, 8.951, 5.839], [4.926, 4.071, 5.677], [9.696, 1.158, 8.171], [5.078, 9.391, 5.19], [1.605, 10.379, 14.437], [5.846, 3.53, 11.285], [1.77, 10.483, 5.851], [5.759, 2.565, 7.64], [1.979, 9.228, 17.84], [4.324, 2.489, 23.46], [0.323, 9.493, 21.872], [6.73, 4.256, 20.266], [0.039, 0.789, 18.226], [5.376, 9.542, 19.793], [6.989, 7.739, 22.358], [10.326, 7.783, 18.334], [4.326, 5.988, 23.459], [3.18, 0.74, 23.882], [7.689, 0.444, 16.904], [5.622, 7.738, 23.83], [1.557, 3.023, 17.826], [0.325, 5.991, 21.872], [5.574, 9.492, 21.874], [9.69, 3.648, 13.52], [0.37, 4.239, 23.827], [8.099, 2.489, 22.069], [8.102, 5.99, 22.067], [8.107, 4.248, 18.623], [6.69, 7.692, 20.215], [3.867, 10.036, 16.019], [2.446, 7.669, 15.835], [5.296, 6.097, 19.583], [6.802, 2.526, 18.284], [1.548, 0.709, 20.252], [8.43, 4.239, 23.88], [0.573, 6.084, 19.693], [5.571, 2.49, 21.873], [3.182, 7.74, 23.881], [10.228, 8.844, 15.827], [1.436, 7.794, 20.282], [0.32, 2.488, 21.869], [9.575, 2.488, 23.457], [3.179, 4.24, 23.885], [6.934, 1.807, 14.414], [5.621, 4.238, 23.829], [9.578, 9.488, 23.46], [6.913, 0.706, 20.184], [9.574, 5.988, 23.457], [0.373, 0.74, 23.829], [6.116, 6.141, 16.081], [1.738, 4.24, 22.356], [2.852, 9.49, 22.07], [0.711, 2.417, 19.584], [5.574, 5.989, 21.872], [5.894, 9.018, 17.922], [9.004, 9.614, 19.401], [1.372, 4.27, 20.224], [8.432, 0.741, 23.884], [4.326, 9.49, 23.459], [6.988, 0.739, 22.359], [4.173, 7.922, 19.503], [0.592, 9.527, 19.44], [4.001, 8.347, 17.253], [5.462, 4.143, 16.355], [2.849, 2.49, 22.071], [2.852, 5.988, 22.07], [5.423, 2.477, 19.803], [5.622, 0.741, 23.831], [1.738, 0.739, 22.355], [3.652, 4.185, 17.24], [4.363, 6.248, 17.618], [8.1, 9.49, 22.076], [1.74, 7.739, 22.356], [4.418, 0.775, 19.489], [8.431, 7.737, 23.884], [0.372, 7.741, 23.828], [6.988, 4.239, 22.356], [9.141, 5.776, 19.422], [8.425, 0.891, 18.679], [0.672, 4.262, 16.434], [7.839, 7.406, 16.19], [8.234, 9.494, 15.377], [1.266, 5.796, 17.804], [3.856, 2.161, 16.932], [9.226, 2.683, 19.446], [3.302, 8.775, 14.202], [0.056, 6.107, 15.507], [4.986, 7.673, 15.447], [4.327, 4.156, 19.313], [6.791, 5.854, 18.146], [2.526, 4.682, 15.779], [0.756, 7.526, 16.625], [2.114, 0.803, 16.594], [7.165, 3.54, 12.238], [1.855, 3.877, 12.751], [8.811, 6.195, 14.177], [0.982, 2.657, 15.091], [8.087, 7.717, 18.494], [8.223, 2.289, 13.249], [6.996, 5.397, 14.511], [5.897, 1.943, 16.352], [8.365, 9.216, 10.919]]}, "structure_after_r2SCAN": {"cell_angstrom": [10.5, 10.5, 29.0], "elements": "Si O Si O O Si Si O Si O O O O Si O Si O O O O Si O Si O O Si Si Si O O O O Si O O Si O O O Si O O O Si O Si O O O O O O O Si Si O O O O O O O Si Si Si O Si O O Si O O O Hf O O O Hf Hf O Hf O O O O O O O O O O Hf O O O Hf O O O Hf O O O O O Hf O O O Hf O Hf O Hf Hf O Hf O O O O O Hf Hf O Hf Hf O O O Hf O Hf Hf O O Hf O O O Hf O Hf Hf O Y O O O Y O O O O O Ta Y O O Y O Y Ta O Y O", "tags": "0000110001101111111110100001111010101101010011010100110011100000000011001221112122121221222111111121221122212212212212111222111122122112212221111111111111111111111111", "positions_angstrom": [[4.75, 7.036, 8.462], [2.42, 5.132, 5.716], [0.911, 1.338, 5.981], [9.968, 1.146, 5.212], [8.134, 1.033, 11.819], [7.134, 5.47, 9.106], [4.015, 5.354, 6.094], [6.361, 6.863, 8.672], [9.177, 10.267, 5.645], [10.028, 7.482, 9.323], [5.444, 1.924, 11.1], [8.077, 5.046, 7.815], [9.014, 4.2, 16.743], [4.11, 1.096, 10.599], [6.168, 4.342, 9.843], [9.181, 8.571, 12.053], [2.654, 4.498, 10.236], [8.225, 8.366, 13.326], [4.394, 0.958, 9.016], [1.865, 8.792, 9.606], [1.587, 4.886, 9.124], [4.184, 5.686, 7.703], [3.136, 8.578, 10.671], [8.884, 2.545, 7.927], [4.571, 6.675, 5.306], [6.017, 2.934, 6.069], [1.333, 4.062, 6.31], [8.265, 0.268, 10.414], [2.778, 8.032, 12.113], [9.761, 7.008, 11.819], [3.847, 10.062, 11.061], [9.097, 10.41, 7.285], [0.684, 2.989, 13.445], [2.568, 8.235, 5.325], [-0.068, 9.532, 12.399], [8.727, 3.839, 6.954], [9.319, 0.697, 14.163], [7.075, 0.797, 9.474], [7.56, 3.459, 5.864], [9.695, 6.268, 10.333], [10.188, 4.301, 6.317], [2.915, 2.06, 11.104], [1.618, 2.688, 5.475], [0.97, 7.788, 8.678], [1.794, 6.392, 8.612], [0.243, 0.253, 13.438], [4.386, 8.223, 7.402], [0.512, 1.625, 12.569], [6.209, 0.022, 7.321], [9.654, 0.731, 9.711], [0.701, 8.116, 7.143], [10.209, 9.089, 5.125], [0.132, 4.984, 9.938], [2.96, 3.636, 11.553], [6.171, 10.5, 5.691], [0.667, 1.459, 7.581], [8.161, 5.837, 10.293], [4.475, 4.088, 11.963], [4.157, 7.554, 9.878], [5.818, 1.536, 5.23], [7.659, 10.104, 5.115], [1.819, 3.884, 7.832], [4.148, 8.184, 5.779], [5.887, 1.155, 8.431], [1.2, 8.951, 5.839], [4.926, 4.071, 5.677], [9.696, 1.158, 8.171], [5.078, 9.391, 5.19], [1.538, 10.423, 14.334], [5.836, 3.523, 11.249], [1.77, 10.483, 5.851], [5.759, 2.565, 7.64], [1.834, 9.29, 17.675], [4.181, 2.585, 23.283], [0.18, 9.589, 21.695], [6.599, 4.35, 20.08], [-0.084, 0.885, 18.057], [5.289, 9.64, 19.622], [6.847, 7.835, 22.18], [10.198, 7.862, 18.182], [4.183, 6.084, 23.282], [3.038, 0.836, 23.705], [7.568, 0.541, 16.735], [5.48, 7.834, 23.652], [1.415, 3.132, 17.682], [0.183, 6.087, 21.694], [5.431, 9.588, 21.696], [9.649, 3.671, 13.455], [0.228, 4.335, 23.649], [7.957, 2.585, 21.891], [7.959, 6.085, 21.889], [7.971, 4.333, 18.437], [6.568, 7.773, 20.04], [3.787, 10.144, 15.9], [2.347, 7.764, 15.697], [5.17, 6.179, 19.42], [6.671, 2.619, 18.099], [1.415, 0.8, 20.074], [8.287, 4.335, 23.702], [0.426, 6.176, 19.536], [5.428, 2.586, 21.696], [3.039, 7.836, 23.704], [10.075, 8.894, 15.669], [1.304, 7.883, 20.106], [0.178, 2.584, 21.692], [9.432, 2.584, 23.279], [3.036, 4.336, 23.707], [6.854, 1.815, 14.295], [5.478, 4.334, 23.652], [9.435, 9.584, 23.283], [6.797, 0.808, 20.002], [9.432, 6.084, 23.28], [0.231, 0.836, 23.652], [5.961, 6.205, 15.912], [1.596, 4.335, 22.179], [2.709, 9.586, 21.892], [0.576, 2.516, 19.435], [5.431, 6.085, 21.695], [5.81, 9.093, 17.745], [8.87, 9.705, 19.209], [1.23, 4.368, 20.054], [8.289, 0.837, 23.707], [4.183, 9.586, 23.281], [6.846, 0.835, 22.181], [4.063, 8.036, 19.314], [0.453, 9.615, 19.287], [3.887, 8.446, 17.115], [5.306, 4.208, 16.178], [2.706, 2.586, 21.894], [2.71, 6.084, 21.892], [5.294, 2.572, 19.628], [5.479, 0.837, 23.654], [1.595, 0.835, 22.177], [3.507, 4.279, 17.082], [4.228, 6.337, 17.444], [7.958, 9.586, 21.899], [1.597, 7.835, 22.178], [4.312, 0.858, 19.321], [8.288, 7.832, 23.706], [0.23, 7.837, 23.651], [6.845, 4.335, 22.178], [9.0, 5.856, 19.234], [8.31, 0.991, 18.497], [0.538, 4.344, 16.281], [7.715, 7.436, 16.018], [8.07, 9.551, 15.254], [1.149, 5.878, 17.648], [3.713, 2.254, 16.83], [9.098, 2.792, 19.253], [3.248, 8.845, 14.082], [-0.032, 6.191, 15.376], [4.884, 7.78, 15.281], [4.198, 4.252, 19.148], [6.647, 5.932, 17.966], [2.377, 4.75, 15.609], [0.653, 7.624, 16.489], [1.988, 0.901, 16.47], [7.183, 3.528, 12.144], [1.832, 3.866, 12.697], [8.671, 6.291, 14.139], [0.916, 2.655, 15.006], [7.959, 7.784, 18.326], [8.202, 2.275, 13.198], [6.838, 5.48, 14.339], [5.733, 1.99, 16.203], [8.347, 9.188, 10.787]]}, "run_times": ["melt and quench of 2 cells with the learned potential PET-MAD, 64 runs (166 atoms): 3,038 to 5,411 s each on 4 vCPUs (AMD EPYC).", "r²SCAN relaxation, 128 runs (166 atoms): 117 to 782 s each on 16 vCPUs (AMD EPYC, Intel Xeon).", "HSE06 single point, 4 runs (166 atoms): 373 to 841 s each on 16 vCPUs (AMD EPYC, Intel Xeon)."]}